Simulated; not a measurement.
{"formula": "WMoS4", "space_group": "P-6m2", "property": "point defect", "of": {"defect": "S on Mo's site"}, "method": {"name": "r²SCAN+rVV10 supercell at one k-point, searched from several starting structures in PBEsol, corrected for its size, and set against HSE06's band edges", "program": "VASP 6.6.1, with our DFT code for the band edges and the permittivity, and pydefect 0.10.1 for the correction", "known_error": "This sort of defect wasn't checked systematically, but donors' levels deeper than 0.1 eV were 0.4 eV from measured ones on average, and anion vacancies' 0.6 eV; formation energies were 0.5 eV off for Schottky and Frenkel pairs, nearly all in halides, and a like calculation of neutral oxygen vacancies was 0.8 eV off."}, "notes": ["Charges from +2 to −2 were calculated, in a supercell of 54 atoms whose images lie 9.5 Å apart. There, at one mean-value k-point, away from Γ, VASP relaxed 15 defect structures with PBEsol, and then, with r²SCAN+rVV10, the best at each charge that the defect held. A relaxation stops, often at its first step in the second functional, once it is predicted to gain under 4 meV more in the first or 8 meV in the second, and that gain is counted. One that runs out of steps may have up to 50 meV left. The size correction (after Kumagai and Oba) uses a static permittivity of 5.6 to 14.1 by axis.", "Only the nearest neighbours are listed, so longer bonds may be left out."], "caution": "Some of these results are doubtful; see the notes after them.", "structure": {"cell": {"a": 3.171, "c": 12.464}, "sites": [["W", "1a", 0, 0, 0], ["Mo", "1d", "1/3", "2/3", 0.5], ["S", "2g", 0, 0, 0.3751], ["S", "2h", "1/3", "2/3", 0.1253]], "relaxed_in": "r²SCAN+rVV10", "starting_structure": "a calculated one from the Alexandria database"}, "values": {"host_band_gap_eV": 1.37, "stable_charges": [0, -1], "further_charges_may_be_stable": true, "transition_levels": [{"charges": "0/-1", "above_valence_band_eV": 0.74, "below_conduction_band_eV": 0.63}], "formation_energy_with_fermi_level_at_valence_band_top_eV": {"0": 3.45, "-1": 4.19, "-2": 5.62}, "formation_energy_with_fermi_level_in_mid_gap_eV": 3.45, "growth_for_these_energies": {"favours_the_defect": "most", "chemical_potentials_from_elements_at_0_K_eV": {"S": 0.0, "Mo": -2.97}, "in_equilibrium_with": ["elemental S", "solid WS₂ from the Materials Project"]}, "opposite_growth": {"chemical_potentials_from_elements_at_0_K_eV": {"S": -1.38, "Mo": -0.23}, "in_equilibrium_with": ["elemental W", "solid MoS₂ from the Materials Project"], "adds_to_formation_energy_eV": 4.12}, "unpaired_electrons": {"0": 0, "-1": 1}, "capture_of_a_carrier": {"charge_before": -1, "captures": "hole", "zero_phonon_line_eV": 0.74, "relaxation_energy_eV": 0.03, "mean_phonon_energy_meV": null, "huang_rhys_factor": null, "classical_barrier_to_nonradiative_capture_eV": null, "emission_peak_if_radiative_eV": 0.71, "emission_width_at_300_K_eV": 0.09}}, "ground_state": {"method": "r²SCAN+rVV10", "program": "our DFT code", "energy_above_hull_meV_per_atom": 0, "magnetic_order": "none"}, "notes_on_the_results": {"notes": ["Aligned by the mean electrostatic potential, HSE06's valence-band top lies 0.25 eV below r²SCAN+rVV10's, and its conduction-band bottom 0.09 eV above r²SCAN+rVV10's, whose gap is 1.02 eV with the supercell's settings. These values leave out spin–orbit coupling, which narrows the ground state's gap by 0.02 eV. Unless it is said below, a deep level stays put while those edges move, so its depth changes by that edge's shift.", "At a charge of 0, it has 4 S at 2.28 Å and 2 Mo at 2.60 Å, where Mo had 6 S at 2.40 Å (of which 2 S are now 3.04 Å away), and lies 0.7 Å off the site. At a charge of −1, with one unpaired electron and 72% of the atoms' spin on two Mo, it has 4 S at 2.30 Å and 2 Mo at 2.60 Å, where Mo had 6 S at 2.40 Å (of which 2 S are now 3.05 Å away), and lies 0.7 Å off the site.", "At a charge of −1 the defect can capture a hole from the valence-band top, which frees 0.74 eV. The atoms then move, by 0.4 amu^½ Å in mass-weighted distance, and give 0.03 eV to phonons, so the emission peaks at 0.71 eV. They relax too little within the cell for the phonons' energy to be told from noise, but by a classical estimate the band is 0.09 eV wide at half its height at 300 K. As it came, that energy is 42 meV, for a Huang–Rhys factor of 0.7, which is only for information. The two states' parabolas cross 4.5 eV up, which is the classical barrier to capture without light. Any error in HSE06's gap passes into these energies. With so little relaxation the barrier can't be told from noise either. In our tests in GaN, this method's emission peaks were 0.15 to 0.9 eV too low.", "By a count of its electrons it could be a donor, but no run at a positive charge gave a state that is counted. r²SCAN's valence band lies above HSE06's, and may cover a donor level. So any level near that band may be wrong, and a positive charge may be stable.", "The remaining notes are on the crystal's structure and ground state.", "The crystal's relaxation began in space group P3m1 with 6 atoms in the primitive cell, and ended within 0.03 Å of the higher symmetry of space group P-6m2.", "At its size, the gap in r²SCAN+rVV10 is typically 20 to 40% too narrow, by our tests, and can be under half the real one."]}, "run_times": {"this_property": ["Our DFT code, r²SCAN single point, 2 runs (6 atoms): 5 s (98 k-points) and 8 s (432 k-points) on 4 vCPUs (AMD EPYC).", "Our DFT code, r²SCAN single point with band energies, 3 runs (6 atoms, 225 k-points): from 5 s (bands at 17 k-points) to 13 s (bands at 179 k-points) on 4 vCPUs (AMD EPYC), summing to 24 s.", "Our DFT code, HSE06 single point with band energies (6 atoms, 225 k-points, bands at 1 k-point): 37 s on 16 vCPUs (AMD EPYC).", "Our DFT code, HSE06 single point (6 atoms, 225 k-points): 27 s on 16 vCPUs (AMD EPYC).", "Our DFT code, r²SCAN DFPT Γ-point phonons, permittivity and Born charges with their ground state (6 atoms, 225 k-points, 4,704-point non-uniform k-mesh for the field's response in a reduced basis): 7.6 min on 16 vCPUs (AMD EPYC).", "pydefect, finite-size charge corrections, 13 runs: 2 to 3 s each on 4 vCPUs (AMD EPYC), summing to 36 s.", "Its runs, timed or not, include those on the perfect crystal, and any on an element, but not those behind its hull of competing phases."]}}